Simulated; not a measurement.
{"formula": "SrRuSn2", "space_group": "P2_1/m", "property": "relaxed structure and formation energy", "method": {"name": "r²SCAN", "program": "dft", "known_error": "On alloys and other crystals with few anions or none in our tests, it missed measured formation enthalpies by 0.05 eV per atom and volumes by 1.5% on average. Its competing phases and elements may have used any of our builds. Put on one zero, their energies agreed within 0.13 meV per atom in nine of ten, but about one magnetic run in fifty ended in another state."}, "notes": ["A learned potential took the relaxation's first steps, and DFT finished it. No distortion of lower symmetry was looked for, except any that an order of spins or orbitals brings, so the crystal may be unstable against one.", "The values with spin–orbit coupling rest on a further run, with no atom moved. All the others leave it out.", "The hull is built from a list of measured and predicted phases of these elements, in the same method. Most of those were relaxed by a learned potential and then loosely by DFT, which in a few left the potential's cell as it was.", "In our tests the cohesive energies of 22 transition metals missed by 0.4 eV per atom on average, and a compound carries its elements' errors in proportion.", "The states at the Fermi level are averaged over about 0.1 eV.", "A label such as Sn1 counts that element's sites, in the structure's order.", "The formation energy is relative to fcc Sr (ferromagnetic in r²SCAN, unlike the real metal; the moments lower that metal by about 8 meV per Sr atom), hcp Ru and grey Sn.", "Our list of phases has no other structure of this formula, so none was compared.", "r²SCAN puts grey tin, the reference for Sn, about 0.1 eV per atom too far below white tin, the metal (against the real difference in Mehl et al., arXiv:2010.07168). So a metal's formation energy can be about 0.1 eV too high for each Sn atom, as our fit to measured intermetallics also finds, with a wide scatter. That changes its energy above the hull only where elemental Sn is a competing phase."], "structure": {"cell": {"a": 4.988, "b": 4.77, "c": 9.051, "beta": 105.22}, "sites": [["Sr", "2e", 0.0845, 0.25, 0.2072], ["Ru", "2e", 0.2286, 0.25, 0.6043], ["Sn", "2e", 0.4502, 0.25, 0.8962], ["Sn", "2e", 0.6905, 0.25, 0.4977]], "relaxed_in": "r²SCAN", "before_relaxation": {"source": "a calculated one from the Alexandria database", "space_group": "P2_1/m", "cell": {"a": 5.042, "b": 4.824, "c": 9.002, "beta": 104.95}, "sites": [["Sr", "2e", 0.0794, 0.25, 0.2062], ["Ru", "2e", 0.2234, 0.25, 0.6017], ["Sn", "2e", 0.4535, 0.25, 0.8959], ["Sn", "2e", 0.6881, 0.25, 0.4982]]}}, "values": {"formation_energy_eV_per_atom": -0.414, "energy_above_hull_meV_per_atom": 50, "cohesive_energy_eV_per_atom": 4.07, "band_gap_eV": 0.0, "states_at_fermi_level_per_eV_per_atom": 0.49, "unenhanced_sommerfeld_coefficient_mJ_per_K2_per_mol_of_atoms": 1.16, "density_g_per_cm3": 6.81, "volume_Å3_per_atom": 25.97, "magnetic_order": "none", "formation_energy_with_spin_orbit_eV_per_atom": -0.414, "band_gap_with_spin_orbit_eV": 0.0, "states_at_fermi_level_with_spin_orbit_per_eV_per_atom": 0.5, "dimensions_of_bonding": 3, "is_polar": false, "nearest_neighbours_Å": {"Ru–Sn": 2.58, "Sr–Sn": 3.45}, "neighbours": {"Sr": "10 Sn at 3.45 to 3.73 Å, 3 Ru (1 at 3.48 and 2 at 3.53 Å) and 2 Sr at 4.34 Å [2 more Ru at 4.16 Å]", "Ru": "5 Sn at 2.58 to 2.72 Å, 3 Sr (1 at 3.48 and 2 at 3.53 Å) and 2 Ru at 3.49 Å", "Sn1": "1 Ru at 2.58 Å, 2 Sn at 3.00 Å and 6 Sr at 3.52 to 3.73 Å", "Sn2": "4 Ru (1 at 2.60, 2 at 2.63 and 1 at 2.72 Å), 2 Sn at 3.06 Å and 4 Sr (1 at 3.45, 2 at 3.54 and 1 at 3.67 Å)"}, "lowest_mixture_of_other_formulas": [{"formula": "SrRu4Sn6", "space_group": "I-42m", "share_of_atoms": 0.55, "formation_energy_eV_per_atom": -0.266, "structure_is_from": "OQMD"}, {"formula": "SrSn", "space_group": "Cmcm", "share_of_atoms": 0.4, "formation_energy_eV_per_atom": -0.795, "structure_is_from": "the Materials Project"}, {"formula": "Ru", "share_of_atoms": 0.05}], "energy_above_that_mixture_meV_per_atom": 50}, "notes_on_the_results": {"notes": ["No lower state came from starting with parallel or opposed spins."]}, "run_times": {"relaxation_and_ground_state": ["The learned potential PET-MAD, first guess at the structure, which DFT may not use (8 atoms): 13 s on 4 vCPUs (AMD EPYC).", "r²SCAN single point, 7 runs (8 atoms): from 9 s (150 k-points, light settings) to 24 s (150 k-points, spin-polarised, light settings) on 4 vCPUs (AMD EPYC), summing to 1.8 min.", "r²SCAN single point, 5 runs: from 10 s (8 atoms, 480 k-points) to 19 s (16 atoms, 84 k-points, spin-polarised, light settings) on 16 vCPUs (AMD EPYC), summing to 68 s.", "r²SCAN relaxation (8 atoms, 196 k-points, 6 steps): 14 s on 16 vCPUs (AMD EPYC).", "r²SCAN single point with band energies (8 atoms, 216 k-points, bands at 304 k-points): 15 s on 16 vCPUs (AMD EPYC).", "r²SCAN single point with density of states (8 atoms, 90 k-points, 720-point k-mesh for the density of states): 11 s on 16 vCPUs (AMD EPYC).", "r²SCAN+SOC single point with density of states (8 atoms, 90 k-points, 720-point k-mesh for the density of states): 37 s on 16 vCPUs (AMD EPYC).", "Together these used 47 vCPU-minutes."]}}